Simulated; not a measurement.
{"formula": "CsLiNpBr6", "space_group": "P-31c", "property": "orbital make-up of the electronic states", "method": {"name": "r²SCAN+U (U = 1 eV on Np), with Löwdin's projections of the states", "program": "dft", "known_error": "We haven't tested it with a U on an f shell, and without a U another choice of orbitals often changes a share by 10 to 60% of itself, and typically moves a centre by 0.1 eV, or by 0.3 for an early metal's d and 0.7 for a metal's p."}, "notes": ["The DFT code projects the states on free atoms' orbitals, made orthogonal by Löwdin's method, and our own script averages over energy, so counts and shares are approximate.", "A shell's centre is the mean energy of the middle 80% of its filled states, over all its element's atoms, and its marks are the means around their 10% and 90% points. Its count includes its share of the bonds, so a formally empty shell has one too.", "Energies are from the valence-band top, and states are counted down to −12 eV, or −17 for Cs 5p, Np 6d and Br 4p. A shell may have gaps between its marks, so its centre is a mean and needn't be a level. Weight in a distant band can pull a mark far out, and the centre too.", "The U lowers the filled states of the shell that it acts on and raises the empty ones, so these figures depend on its size.", "In reality the 5f states of Np are much changed by spin–orbit coupling and by correlation, which are left out, so their figures are only a rough guide.", "The shares of the highest filled and the lowest empty state are means over any states that are degenerate with them. Those within 0.3 eV can differ, since a flatter band nearby can outweigh that state.", "The rest of the states lies in shells that aren't named, such as most elements' outer s, or in no orbital, as between the atoms. Most metals' empty p shells aren't projected on, so their neighbours' counts and shares take in part of that weight.", "The empty d shell of Cs isn't projected on, so the other atoms' shares take in part of that weight.", "The d shell of Np is wide enough to take in part of the neighbours' states, so its weight in the filled states can be too high.", "These states are calculated without spin–orbit coupling, which would split Br 4p and Cs 5p.", "The remaining notes are on the crystal's structure and ground state.", "The ground state's moments on neptunium are the spins alone, without the orbital moments that spin–orbit coupling brings. The real moments on neptunium, and their order, may be quite different, or they may vanish.", "With spin–orbit coupling a gap in r²SCAN+U is usually too narrow, so it needn't be nearer the real one than the gap without.", "r²SCAN+U can choose the wrong magnetic order, or give one to a crystal that really has none."], "caution": "The crystal's structure or ground state is in some doubt; see the notes after the results.", "values": {"filled_shells": {"Cs 5p": {"electrons_per_atom": 6.0, "centre_eV": -6.57, "lower_mark_eV": -6.6, "upper_mark_eV": -6.5}, "Np 6d": {"electrons_per_atom": 2.2, "centre_eV": null, "lower_mark_eV": null, "upper_mark_eV": -1.1}, "Np 5f": {"electrons_per_atom": 3.8, "centre_eV": -0.82, "lower_mark_eV": -1.4, "upper_mark_eV": -0.1}, "Br 4p": {"electrons_per_atom": 5.4, "centre_eV": -1.08, "lower_mark_eV": -2.2, "upper_mark_eV": -0.2}}, "shares_within_0.3_eV_of_the_valence_band_top_percent": {"Br 4p": 83, "Np 5f": 16, "the rest": 1}, "shares_within_0.3_eV_of_the_conduction_band_bottom_percent": {"Np 5f": 83, "Br 4p": 15, "the rest": 1}, "shares_of_the_highest_filled_state_percent": {"Br 4p": 67, "Np 5f": 32, "the rest": 1}, "shares_of_the_lowest_empty_state_percent": {"Np 5f": 86, "Br 4p": 11, "the rest": 2}, "other_spins_edge_below_the_valence_band_top_eV": 0.15, "other_spins_edge_above_the_conduction_band_bottom_eV": 0.8, "top_and_bottom_have_opposite_spins": false}, "structure": {"cell": {"a": 7.124, "c": 16.564}, "sites": [["Cs", "2b", 0, 0, 0], ["Li", "2c", "1/3", "2/3", 0.25], ["Np", "2d", "2/3", "1/3", 0.25], ["Br", "12i", -0.0005, 0.3632, 0.6542]], "relaxed_in": "r²SCAN+U (U = 1 eV on Np)", "starting_structure": "a calculated one from the Alexandria database"}, "ground_state": {"method": "r²SCAN+U", "program": "dft", "energy_above_hull_meV_per_atom": 30, "magnetic_order": "ferromagnetic", "kind_of_order_is_decided_in_this_method": false}, "notes_on_the_results": {"notes": ["Part of Np 6d lies far down, among the s bands, which pull its lower mark down to −13.3 eV, and can pull its centre too, which comes out at −3.42 eV, so neither is given as a value.", "The highest energy at which Cs 5p holds most of the states is −6.49 eV, and the next band begins 3.95 eV above that.", "The remaining notes are on the crystal's structure and ground state.", "The magnetic order is undecided, since the lowest states are too close to rank with confidence. The spins lie 7.1 Å or more apart and hardly couple, so they would be paramagnetic at all but the lowest temperatures.", "The electrons with a U may settle in several states, and this is the lowest that a search found in this cell."]}, "run_times": {"this_property": ["r²SCAN+U single point with density of states (18 atoms, 48 k-points, 324-point k-mesh for the density of states, spin-polarised): 88 s on 16 vCPUs (Intel Xeon)."]}}